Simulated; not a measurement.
{"material": "amorphous SiO₂/largely crystalline HfO₂ with an oxide layer of U, at 3.6×10¹⁴ cations/cm²", "family": "thinner and thicker dipole layers between amorphous silica and largely crystalline hafnia", "design": {"dopant": "U", "codopant": null, "share": 50, "cations": 4}, "added_cations_1e14_per_cm2": {"U": 3.63}, "method": "Learned potentials made this structure. NEP89 quenched the two films, and PET-MAD relaxed them, and then, with every mass set to 25 u, melted the middle of the stack at 5000 K, held it at 3200 K for 4.5 ps, cooled it to 1400 K in 9 ps and then to 100 K, and relaxed it. r²SCAN at 500 eV (PAW, Γ point, dipole correction) then relaxed it for up to 12 steps, towards 0.12 eV/Å. Atoms tagged 0 stayed where the potentials put them, and those tagged 2 moved as one body. The undoped stacks' and crystalline oxides' values were calculated beforehand in the DFT code, with the same PAW files. A threshold shift is the vacuum step of a blank, which is the same stack with a layer of HfO₂, less this stack's. The blank's layer has as many cations as this one. What HSE06 adds to the blank is taken from a blank with eight. No cell was tested for whether bonds still join the silica to the hafnia.", "check_against_measurements": "At this dose the method failed its check. With La, Al and Y, mean shifts from the blank were 0.165 V off, where predicting no shift gives 0.166, though the three came out in the measured order. From the stack with no layer, which wasn't the check's zero, they were 0.05 V off. The measured values were interpolated or scaled from other doses, and the other elements and quantities are unchecked at this one. No measured shift was compared for U.", "limits": "There is no silicon channel, gate metal or fixed charge, and the layer was put at the interface by hand. The potentials have no explicit long-range electrostatics. PET-MAD's energies favour large dipoles more than r²SCAN's do, so it probably exaggerates differences between layers. The slab's free faces can set its gap. The melt's height is fixed by an assumed volume for each oxide, which the added thickness mostly repeats.", "note": "This is one small glass. Its step scatters from glass to glass by 0.6 to 1.2 V, depending on the layer, so only the mean of many is a prediction. A state's shares are as the DFT code divides it among the atoms, and another division would give other shares.", "zero_of_the_shifts": "The blank only adds HfO₂ to HfO₂, which should shift nothing, yet its vacuum step lies 0.21 ± 0.05 V from that of the stack with no layer, for an unknown cause. So the zero of these shifts is unsure by about that much, and those from the blank were mostly more negative than the measured ones.", "threshold_shift_of_all_cells_V": {"mean": -0.295, "standard_error": 0.068, "cells": 122, "mean_from_the_stack_with_no_layer": -0.094}, "r2SCAN": {"vacuum_step_hafnia_less_silica_eV": -0.7, "slab_gap_eV": 1.368, "highest_filled_state_shares": {"O": 0.95, "Si": 0.0, "Hf": 0.04, "U": 0.0}, "lowest_empty_state_shares": {"O": 0.11, "Si": 0.0, "Hf": 0.0, "U": 0.88}, "threshold_shift_V": -1.033, "largest_force_left_eV_per_angstrom": 0.104, "dopants": {"U": {"effective_coordination_number": 4.53, "oxygen_bond_angstrom": 2.003, "share_of_its_oxygens_on_Si": 0.24, "share_of_its_oxygens_on_Hf": 0.41}}, "Si_O_Si_bridges": 43, "oxygens_on_one_Si": 10, "O_O_bonds": 0}, "structure_from_the_learned_potentials": {"cell_angstrom": [10.5, 10.5, 29.0], "elements": "O O O O Si O O Si Si Si O O Si O O O O Si Si O O O O O Si Si O Si O O O O O Si Si Si O Si Si Si Si O O O O O O Si O O O O O O O O O O Si Si Si O O Si O O Si O O O Si O O O O O Hf O O Hf O O O O Hf O O O O O O O Hf O Hf O Hf O O Hf O O Hf Hf Hf Hf O Hf Hf O O Hf O O Hf O O O O O O Hf Hf O Hf O O O O O Hf Hf Hf O O Hf O Hf O O Hf O O O O O O U U O O O O O O O O U U O", "tags": "1011010000011000100100010110010101111111100011011001010111101110100100012111122221221221111122111222111211122112121221212111211212122222122112221111111111111111", "positions_angstrom": [[3.226, 7.463, 9.415], [8.428, 9.501, 7.577], [1.162, 2.692, 9.814], [0.414, 4.85, 14.704], [6.46, 1.243, 6.1], [8.927, 8.542, 12.011], [7.334, 5.438, 5.817], [0.918, 10.482, 6.614], [5.293, 10.36, 8.345], [8.407, 6.592, 6.275], [3.147, 2.494, 6.183], [2.922, 6.127, 14.904], [7.423, 8.162, 11.53], [2.041, 4.934, 6.153], [6.105, 4.55, 8.067], [6.341, 0.931, 7.693], [5.146, 10.31, 9.927], [0.314, 2.493, 8.427], [7.405, 8.448, 8.272], [1.839, 10.293, 10.135], [0.814, 1.424, 7.337], [8.409, 8.034, 5.445], [5.873, 8.886, 7.884], [4.701, 5.253, 10.252], [0.693, 5.272, 7.021], [5.123, 10.278, 11.535], [5.487, 1.322, 11.992], [3.574, 0.929, 6.228], [9.287, 2.164, 8.82], [5.188, 2.66, 9.728], [3.861, 0.274, 7.704], [3.607, 10.043, 12.036], [2.281, 0.068, 5.716], [0.603, 9.551, 9.412], [0.544, 10.341, 18.306], [0.179, 5.223, 13.13], [4.107, 7.146, 11.96], [1.655, 6.929, 9.546], [9.052, 1.288, 10.162], [10.26, 8.459, 12.956], [2.059, 10.432, 11.742], [7.872, 6.982, 7.768], [10.147, 10.115, 5.666], [5.003, 0.852, 5.43], [6.225, 9.196, 12.075], [0.54, 8.025, 9.953], [0.218, 3.897, 7.686], [6.279, 2.227, 10.866], [1.769, 1.503, 12.095], [9.927, 5.966, 6.25], [1.153, 6.205, 8.249], [7.052, 6.707, 12.204], [7.592, 0.254, 5.44], [1.488, 8.256, 15.592], [3.555, 4.084, 8.194], [7.469, 1.2, 10.407], [3.902, 8.78, 14.398], [6.906, 3.644, 11.268], [0.802, 2.64, 11.429], [6.264, 4.364, 6.435], [3.645, 6.414, 10.639], [9.757, 10.346, 9.854], [2.071, 5.889, 10.743], [4.898, 4.13, 9.107], [9.772, 2.024, 11.433], [6.743, 2.852, 5.985], [3.355, 4.049, 6.568], [0.96, 4.044, 12.241], [0.94, 9.397, 7.818], [4.732, 4.597, 5.88], [8.635, 9.6, 5.967], [7.443, 8.32, 9.904], [4.68, 9.47, 21.754], [1.922, 9.444, 18.353], [7.935, 5.119, 15.137], [8.959, 5.737, 17.396], [9.398, 0.307, 15.484], [7.449, 0.724, 23.514], [2.151, 9.468, 21.548], [0.909, 2.47, 23.137], [7.448, 7.726, 23.526], [0.791, 6.383, 19.07], [7.448, 4.219, 23.52], [5.005, 4.224, 23.563], [3.95, 9.496, 18.974], [5.005, 7.718, 23.565], [4.684, 2.472, 21.749], [8.597, 7.623, 19.977], [5.964, 5.538, 17.758], [8.367, 2.852, 17.483], [3.186, 5.534, 17.54], [3.31, 4.195, 19.843], [6.154, 2.471, 23.143], [9.927, 9.47, 21.757], [4.772, 3.983, 17.958], [9.475, 2.172, 14.965], [9.369, 3.828, 16.091], [5.007, 0.723, 23.565], [7.4, 5.979, 21.565], [6.152, 9.47, 23.146], [3.495, 0.487, 16.946], [3.667, 7.725, 19.87], [9.427, 5.979, 19.259], [0.904, 5.971, 23.139], [2.355, 2.304, 19.337], [7.898, 9.377, 19.261], [8.36, 0.762, 19.878], [3.566, 7.72, 22.034], [6.148, 5.971, 23.146], [5.201, 5.269, 13.829], [0.283, 6.878, 13.0], [8.813, 7.722, 22.048], [0.552, 3.981, 17.12], [7.398, 9.472, 21.561], [7.218, 6.375, 16.6], [4.683, 5.972, 21.746], [10.261, 4.224, 23.567], [3.002, 3.331, 14.8], [2.202, 7.724, 23.512], [9.165, 4.877, 12.654], [9.929, 5.974, 21.753], [2.64, 6.088, 19.361], [7.751, 2.575, 19.306], [3.524, 0.819, 19.84], [3.569, 4.222, 22.031], [5.376, 3.179, 16.218], [4.243, 8.608, 17.163], [2.155, 2.473, 21.548], [8.83, 4.195, 19.928], [2.202, 4.217, 23.505], [6.146, 9.36, 16.577], [3.571, 0.721, 22.031], [8.817, 4.223, 22.046], [10.262, 0.722, 23.566], [9.931, 2.474, 21.753], [0.907, 9.468, 23.138], [9.757, 9.467, 18.549], [8.819, 0.722, 22.043], [2.202, 0.718, 23.502], [5.843, 2.85, 19.104], [2.081, 4.61, 16.042], [2.153, 5.977, 21.552], [10.26, 7.719, 23.57], [7.404, 2.476, 21.559], [7.402, 8.103, 17.64], [6.258, 7.693, 15.347], [1.032, 9.394, 12.467], [4.326, 1.922, 15.095], [2.512, 9.637, 16.041], [3.009, 2.934, 17.543], [7.838, 10.449, 16.542], [0.511, 0.245, 16.684], [5.928, 9.922, 18.662], [9.747, 9.239, 14.303], [5.542, 0.408, 15.278], [2.882, 0.675, 14.513], [0.726, 1.239, 19.099], [4.476, 7.035, 14.041], [7.194, 4.7, 13.075], [6.704, 3.075, 13.818]]}, "structure_after_r2SCAN": {"cell_angstrom": [10.5, 10.5, 29.0], "elements": "O O O O Si O O Si Si Si O O Si O O O O Si Si O O O O O Si Si O Si O O O O O Si Si Si O Si Si Si Si O O O O O O Si O O O O O O O O O O Si Si Si O O Si O O Si O O O Si O O O O O Hf O O Hf O O O O Hf O O O O O O O Hf O Hf O Hf O O Hf O O Hf Hf Hf Hf O Hf Hf O O Hf O O Hf O O O O O O Hf Hf O Hf O O O O O Hf Hf Hf O O Hf O Hf O O Hf O O O O O O U U O O O O O O O O U U O", "tags": "1011010000011000100100010110010101111111100011011001010111101110100100012111122221221221111122111222111211122112121221212111211212122222122112221111111111111111", "positions_angstrom": [[3.244, 7.462, 9.447], [8.428, 9.501, 7.577], [1.194, 2.68, 9.792], [0.704, 4.858, 14.647], [6.46, 1.243, 6.1], [8.987, 8.554, 12.072], [7.334, 5.438, 5.817], [0.918, 10.482, 6.614], [5.293, 10.36, 8.345], [8.407, 6.592, 6.275], [3.147, 2.494, 6.183], [3.184, 6.185, 14.847], [7.497, 8.19, 11.536], [2.041, 4.934, 6.153], [6.105, 4.55, 8.067], [6.341, 0.931, 7.693], [5.21, 10.356, 9.929], [0.314, 2.493, 8.427], [7.405, 8.448, 8.272], [1.87, 10.29, 10.104], [0.814, 1.424, 7.337], [8.409, 8.034, 5.445], [5.873, 8.886, 7.884], [4.695, 5.248, 10.251], [0.693, 5.272, 7.021], [5.171, 10.285, 11.533], [5.529, 1.332, 12.027], [3.574, 0.929, 6.228], [9.287, 2.164, 8.82], [5.225, 2.686, 9.771], [3.861, 0.274, 7.704], [3.655, 10.0, 11.972], [2.281, 0.068, 5.716], [0.617, 9.551, 9.411], [0.943, 10.572, 18.22], [0.376, 5.254, 13.105], [4.149, 7.072, 12.018], [1.67, 6.93, 9.545], [9.09, 1.295, 10.174], [10.345, 8.495, 12.999], [2.117, 10.428, 11.704], [7.872, 6.982, 7.768], [10.147, 10.115, 5.666], [5.003, 0.852, 5.43], [6.283, 9.212, 12.065], [0.557, 8.026, 9.954], [0.218, 3.897, 7.686], [6.322, 2.243, 10.893], [1.835, 1.491, 12.072], [9.927, 5.966, 6.25], [1.153, 6.205, 8.249], [7.093, 6.741, 12.227], [7.592, 0.254, 5.44], [1.794, 8.513, 15.704], [3.555, 4.084, 8.194], [7.51, 1.22, 10.45], [4.12, 8.801, 14.314], [6.971, 3.654, 11.324], [0.871, 2.628, 11.41], [6.264, 4.364, 6.435], [3.65, 6.407, 10.67], [9.777, 10.348, 9.868], [2.069, 5.905, 10.764], [4.898, 4.13, 9.107], [9.831, 2.035, 11.431], [6.743, 2.852, 5.985], [3.355, 4.049, 6.568], [1.08, 4.027, 12.21], [0.94, 9.397, 7.818], [4.732, 4.597, 5.88], [8.635, 9.6, 5.967], [7.501, 8.329, 9.909], [5.134, 9.634, 21.703], [2.376, 9.774, 18.245], [8.229, 5.173, 15.014], [9.272, 5.829, 17.323], [9.667, 0.403, 15.547], [7.903, 0.888, 23.463], [2.605, 9.632, 21.497], [1.363, 2.635, 23.085], [7.903, 7.89, 23.474], [1.159, 6.441, 19.009], [7.903, 4.383, 23.469], [5.46, 4.388, 23.511], [4.336, 9.646, 18.985], [5.46, 7.882, 23.514], [5.138, 2.637, 21.698], [9.022, 7.819, 19.896], [6.247, 5.646, 17.504], [8.695, 2.978, 17.458], [3.515, 5.635, 17.471], [3.74, 4.36, 19.8], [6.608, 2.635, 23.092], [10.382, 9.634, 21.706], [5.137, 4.07, 17.909], [9.683, 2.236, 14.946], [9.694, 3.916, 16.075], [5.461, 0.887, 23.514], [7.854, 6.143, 21.514], [6.607, 9.634, 23.095], [4.096, 0.735, 16.675], [4.053, 7.856, 19.809], [9.778, 6.139, 19.188], [1.358, 6.135, 23.088], [2.72, 2.469, 19.351], [8.328, 9.56, 19.126], [8.777, 0.912, 19.811], [4.02, 7.885, 21.982], [6.602, 6.136, 23.095], [5.516, 5.299, 14.0], [0.394, 6.924, 13.04], [9.267, 7.886, 21.996], [0.883, 4.033, 17.074], [7.853, 9.636, 21.51], [7.57, 6.517, 16.484], [5.137, 6.137, 21.695], [10.715, 4.389, 23.516], [3.524, 3.369, 14.826], [2.656, 7.888, 23.461], [9.343, 4.947, 12.588], [10.383, 6.138, 21.702], [3.017, 6.219, 19.31], [8.144, 2.736, 19.307], [3.939, 0.999, 19.784], [4.023, 4.386, 21.98], [5.778, 3.01, 16.321], [4.57, 8.814, 17.114], [2.61, 2.637, 21.497], [9.264, 4.346, 19.873], [2.656, 4.382, 23.454], [6.465, 9.51, 16.555], [4.025, 0.885, 21.98], [9.271, 4.387, 21.994], [10.716, 0.886, 23.514], [10.386, 2.639, 21.702], [1.362, 9.632, 23.087], [10.216, 9.61, 18.451], [9.273, 0.886, 21.992], [2.656, 0.883, 23.451], [6.254, 3.122, 19.147], [2.444, 4.607, 16.042], [2.607, 6.141, 21.501], [10.714, 7.883, 23.518], [7.858, 2.641, 21.508], [7.744, 8.202, 17.539], [6.528, 7.837, 15.267], [1.097, 9.41, 12.452], [4.908, 1.971, 14.882], [2.911, 9.885, 15.924], [3.325, 3.084, 17.56], [8.197, 10.589, 16.766], [0.881, 0.494, 16.598], [6.294, 10.024, 18.64], [9.886, 9.288, 14.359], [6.095, 0.404, 14.999], [3.327, 0.753, 14.353], [1.08, 1.435, 19.069], [4.763, 7.08, 14.05], [7.406, 4.71, 13.081], [6.859, 3.056, 13.825]]}, "run_times": ["melt and quench of 2 cells with the learned potential PET-MAD, 64 runs (160 atoms): 1,976 to 4,891 s each on 4 vCPUs (AMD EPYC, Intel Xeon).", "r²SCAN relaxation, 128 runs (160 atoms): 357 to 4,882 s each on 16 vCPUs (AMD EPYC, Intel Xeon).", "HSE06 single point, 4 runs (160 atoms): 571 to 777 s each on 16 vCPUs (AMD EPYC)."]}